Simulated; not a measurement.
{"defect": "interstitial F", "place": "2.7 Å inside the electrode from interface 1", "stack": "amorphous HfO₂ between Ru(0001) electrodes", "series": ["Interstitial F, in a stack of amorphous HfO₂ between Ru(0001) electrodes, by its depth", "Interstitial F inside the electrode, for amorphous HfO₂ between electrodes, by the electrode"], "model": "The clean cell has 204 atoms and an area of 95 Å², with sides of 9.8 and 9.8 Å. It repeats the electrode and the oxide with no vacuum, so it's a shorted capacitor with two interfaces, whose outer planes of metal are 19.0 Å apart. The electrode is 5 atomic planes of hcp Ru(0001). It has r²SCAN's lattice. The oxide has its exact formula, with no further oxygen for the electrode. So thin a glass lies partly in layers along the electrodes. The learned potential PET-MAD melted the oxide and cooled it over 19 ps to its bulk's density, with springs that kept the electrode whole and the layers from mixing. r²SCAN took the lowest of 2 such stacks, tried 14 local disturbances on it (none of the last round lowered it by over 0.06 eV), and relaxed its atoms and period. It is one model, and a real interface has many structures. A barrier comes from a straight line through the oxide's inner potentials, extended towards the metal, though in a glass they can bend. ", "method": "Plane-wave PAW DFT, with waves that fade out about a cutoff of 510 eV and end at 561, a shifted 2×2×1 k-mesh and 0.2 eV of Gaussian smearing, extrapolated to none. The meta-GGA r²SCAN relaxed all the atoms. The screened hybrid HSE06, the meta-GGA LAK and the GGA PBEsol are single points on its structures. Each functional's last run had a search for lower electronic states, and a free spin unless a note says otherwise. A hybrid gives the oxide the widest gap of these, and is the least suited to the metal. The learned potential PET-MAD tried it in 14 voids of this region, and relaxed 23 more starts around the best. r²SCAN relaxed 3 of the resulting forms. Before r²SCAN's lowest form was chosen, another learned potential relaxed 64 distortions of the best so far, which gave no new form to try. The lattice is the clean stack's. Every formation energy includes r²SCAN's step to a 4×4×1 mesh, which is −0.01 eV. The oxide's band edges are its bulk's in the same functional, lined up by the potential at its inner atoms. A glass's lie in the tails of its bands. The cell is neutral, so any charge on the defect comes from the electrodes, whose Fermi level sets it. Every value is for this cell's 10.5 × 10¹³ defects per cm², with no correction to a lone defect. Inside the oxide that density favours smaller charges, lowers a positive defect's levels and raises a negative one's. No value has vibrations or temperature.", "known_errors": "Against 10 measured barriers for electrons, in stacks with stoichiometric interfaces, HSE06 was 1.34 eV off on average (42% of their size), mostly too low. That failed our check, as it did no better between like cases than predicting no change. Against 8 measured barriers for electrons, in stacks with oxidised interfaces, HSE06 was 0.80 eV off on average (25% of their size), mostly too low. That failed our check, as it did no better between like cases than predicting no change. A defect's shift of the barrier had the measured sign in 9 of 9 cases in HSE06, as a median over sites, though 7 of those medians were under 0.1 eV. No formation energy or size of a shift was checked. Where this model's barriers differ from a real gate's, a defect inside the oxide can take another charge there, and its energy differs by about its charge times that. In r²SCAN, doubling the cell's area (at one k-point) lowered the formation energies of charged defects inside the oxide by 0.07 to 0.21 eV in HfO₂ (four cases, averaging 3.5% of their mean size) and by 0.4 to 0.5 eV in SiO₂ (three, 23%). It moved two in amorphous Al₂O₃ by −0.1 and +0.7 eV, the second of which had rebuilt the small cell's glass, and two at an interface by up to 0.06 eV. A harder search, from other random starts, agreed within 0.02 eV in 22 of 23 sampled cases, and lowered one O vacancy in a glass by 1.4 eV (23%). Both used only PET-MAD. Further starts from another learned potential lowered 5 of 50 cases by over 0.1 eV, by a median of 0.4 eV (19%) and up to 4.8, and the method says whether this case had those. No search annealed, so a lower form can still be missed, above all in a glass.", "notes": ["With a free spin HSE06 makes a false magnet of this electrode (0.26 μB on its average atom), so its values here have no spin.", "In LAK the spins of far atoms differ from the clean stack's, which adds noise to that energy."], "conventions": "A formation energy exchanges atoms with F₂ molecules. Edges and peaks count from the Fermi level, and the near atoms' places from the defect, with z rising through the oxide from interface 1 to 2. The barrier runs from the Fermi level to the oxide's conduction edge. The bands' shift fades towards a far electrode because the two are shorted. The barrier's shift follows that of the bands back to the nearer interface, and a positive one raises the electrode's effective work function.", "formation_energy_eV": {"HSE06": 3.2, "LAK": 2.55, "r²SCAN": 2.82, "PBEsol": 3.03}, "electron_barrier_of_the_clean_interface_eV": {"HSE06": 2.34, "LAK": 1.93, "r²SCAN": 1.87, "PBEsol": 1.6}, "shift_of_that_barrier_eV": {"HSE06": 0.05, "LAK": 0.04, "r²SCAN": 0.03, "PBEsol": 0.03}, "agreement_of_the_functionals": {"formation_energy": "the same sign in all, with a spread of 0.65 eV, or 22% of its mean size", "shift_of_the_barrier": "the same sign in all, with a spread of 0.02 eV"}, "relaxed_structure": {"r²SCAN": {"bonds_angstrom": {"F205": {"Ru49": 2.04, "Ru52": 2.06, "Ru48": 2.06, "Ru36": 2.26, "Ru35": 2.36, "Ru32": 2.37}}, "largest_move_of_a_host_atom_angstrom": {"within 5 Å": 0.42, "beyond": 0.15}, "near_atoms_angstrom": {"F205": [0.0, 0.0, 0.0], "Ru49": [0.51, -1.74, 0.93], "Ru52": [-1.72, 0.65, 0.91], "Ru48": [1.33, 1.35, 0.81], "Ru36": [-1.13, -1.03, -1.65], "Ru35": [-0.32, 1.71, -1.6], "Ru32": [1.66, -0.34, -1.66], "Ru53": [-2.18, -2.01, 0.71], "Ru66": [-1.03, -0.92, 2.77], "Ru60": [2.99, -0.73, 0.69], "Ru62": [1.48, -0.29, 2.8], "Ru51": [-0.69, 3.12, 0.67], "Ru65": [-0.31, 1.71, 2.85], "Ru33": [0.81, -2.88, -1.52], "Ru39": [-2.93, 0.97, -1.45], "Ru31": [2.32, 2.28, -1.52], "Ru22": [-1.45, 0.56, -3.66]}}}, "other_minima_without_the_electronic_search": {"r²SCAN": [{"eV_higher": 0.14, "bonded_to": "six Ru"}]}, "electrons": {"HSE06": {"oxide_edges_nearest_the_defect_in_the_clean_stack_eV": {"valence": -3.22, "conduction": 2.34}, "bader_charges": {"F205": -0.76, "Ru49": 0.2, "Ru52": 0.2, "Ru48": 0.19, "Ru36": 0.08, "Ru35": 0.05, "Ru32": 0.06}, "their_changes_from_the_clean_stack": {"Ru49": 0.17, "Ru52": 0.17, "Ru48": 0.15, "Ru36": 0.09, "Ru35": 0.06, "Ru32": 0.06}, "shift_of_the_oxide's_bands_eV_by_distance_from_that_interface": {"4 Å": 0.03, "7 Å": 0.03, "10 Å": 0.02, "12 Å": 0.01, "15 Å": 0.0}}, "LAK": {"oxide_edges_nearest_the_defect_in_the_clean_stack_eV": {"valence": -2.66, "conduction": 1.93}, "bader_charges": {"F205": -0.76, "Ru49": 0.19, "Ru52": 0.21, "Ru48": 0.19, "Ru36": 0.07, "Ru35": 0.05, "Ru32": 0.06}, "their_changes_from_the_clean_stack": {"Ru49": 0.16, "Ru52": 0.17, "Ru48": 0.15, "Ru36": 0.08, "Ru35": 0.05, "Ru32": 0.06}, "spin_on_the_near_atoms_muB": 0.2, "shift_of_the_oxide's_bands_eV_by_distance_from_that_interface": {"4 Å": 0.02, "7 Å": 0.02, "10 Å": 0.02, "12 Å": 0.01, "15 Å": 0.0}}, "r²SCAN": {"oxide_edges_nearest_the_defect_in_the_clean_stack_eV": {"valence": -2.58, "conduction": 1.87}, "bader_charges": {"F205": -0.74, "Ru49": 0.2, "Ru52": 0.2, "Ru48": 0.19, "Ru36": 0.08, "Ru35": 0.05, "Ru32": 0.06}, "their_changes_from_the_clean_stack": {"Ru49": 0.17, "Ru52": 0.17, "Ru48": 0.16, "Ru36": 0.09, "Ru35": 0.05, "Ru32": 0.06}, "spin_on_the_near_atoms_muB": 0.0, "shift_of_the_oxide's_bands_eV_by_distance_from_that_interface": {"4 Å": 0.02, "7 Å": 0.02, "10 Å": 0.02, "12 Å": 0.01, "15 Å": 0.0}}, "PBEsol": {"oxide_edges_nearest_the_defect_in_the_clean_stack_eV": {"valence": -2.29, "conduction": 1.6}, "bader_charges": {"F205": -0.71, "Ru49": 0.19, "Ru52": 0.19, "Ru48": 0.18, "Ru36": 0.07, "Ru35": 0.05, "Ru32": 0.06}, "their_changes_from_the_clean_stack": {"Ru49": 0.16, "Ru52": 0.16, "Ru48": 0.15, "Ru36": 0.09, "Ru35": 0.06, "Ru32": 0.06}, "spin_on_the_near_atoms_muB": 0.0, "shift_of_the_oxide's_bands_eV_by_distance_from_that_interface": {"4 Å": 0.02, "7 Å": 0.02, "10 Å": 0.02, "12 Å": 0.01, "15 Å": 0.0}}}, "run_times": ["survey of an interstitial's places with the learned potential PET-MAD (205 atoms): 56 s on 16 vCPUs (Intel Xeon).", "search of the defect's forms with the learned potential PET-MAD (205 atoms): 198 s on 16 vCPUs (Intel Xeon).", "relaxation with r²SCAN, 4 runs (204 to 205 atoms): 102 to 623 s each on 16 vCPUs (AMD EPYC, AMD EPYC 9755, AMD EPYC 9R45, Intel Xeon 6975P-C).", "single point with r²SCAN, 4 runs (204 to 205 atoms): 483 to 4,097 s each on 16 vCPUs (AMD EPYC, AMD EPYC 9755, Intel Xeon 6975P-C).", "relaxations with a learned potential, and not DFT (205 atoms): 6 s on one shared H100.", "single point with HSE06, 2 runs (204 atoms): 66 to 1,235 s each on one H200.", "single point with HSE06 (205 atoms): 2,256 s on 32 vCPUs (Intel Xeon).", "single point with LAK, 2 runs (204 to 205 atoms): 4,804 to 6,884 s each on 16 vCPUs (AMD EPYC).", "single point with PBEsol, 2 runs (204 to 205 atoms): 479 to 1,006 s each on 16 vCPUs (AMD EPYC, Intel Xeon 6975P-C)."]}